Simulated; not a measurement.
{"formula": "Cu2AuIn", "space_group": "Pmmn", "property": "Bader charges", "method": {"name": "r²SCAN, with Bader's analysis of the density", "program": "our DFT code", "known_error": "In our tests on over 100 crystals, our DFT code's and VASP's mean charges of an element differed by 0.01 e in the median, and by about 0.3 e at most, in perchlorates, where our DFT code's match a calculation with all the electrons."}, "notes": ["A Bader charge is not an oxidation state: in a salt it's usually smaller, and in an alloy it also counts how the atoms share the space.", "Our own script averages the atoms' charges, and gives any maximum of the density on a bond between two like atoms of a non-metal or metalloid to those atoms.", "Electrons between the atoms, as in an electride, count as an atom's unless the density has a maximum there.", "The values leave out spin–orbit coupling."], "values": {"mean_charges_e": {"Cu": 0.08, "Au": -0.76, "In": 0.59}, "mean_basin_volumes_Å3": {"Cu": 12.5, "Au": 20.3, "In": 16.0}}, "structure": {"origin_choice": 2, "cell": {"a": 4.478, "b": 5.8, "c": 4.723}, "sites": [["Cu", "4e", 0.25, 0.4996, 0.1694], ["Au", "2a", 0.25, 0.25, 0.691], ["In", "2b", 0.25, 0.75, 0.6835]], "relaxed_in": "r²SCAN", "starting_structure": "a calculated one from the Open Quantum Materials Database"}, "ground_state": {"method": "r²SCAN", "program": "our DFT code", "energy_above_hull_meV_per_atom": 60, "magnetic_order": "none"}, "run_times": {"this_property": ["Our DFT code, r²SCAN single point with Bader charges (8 atoms, 672 k-points): 34 s on 4 vCPUs (AMD EPYC)."]}}